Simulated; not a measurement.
{"formula": "NaTbO2", "space_group": "I4_1/amd", "property": "elastic stiffness", "method": {"name": "r²SCAN, from the stresses under strains of about 1% with the atoms relaxed, at 0 K", "program": "our DFT code", "known_error": "In our tests of r²SCAN on semiconductors and insulators without moments, the bulk modulus was typically 6% from the measured one (167 crystals), and the shear modulus 4%, mostly too high (57)."}, "notes": ["The constants are the independent ones, in Voigt's notation, with x along a and y in the plane of a and b.", "The first three moduli are a polycrystal's, as Hill's means of Reuss's and Voigt's bounds, and they give the sound speeds and the Debye temperature. The hydrostatic bulk modulus is a single crystal's, in the limit of zero pressure. The minimum conductivity is Cahill's estimate of what vibrations alone would carry in the same solid fully disordered, at high temperature, and isn't the crystal's.", "An elastically stable crystal can still have unstable vibrations.", "With 4f held in the core, any softening from those electrons' order or their response to a strain is left out. In our tests on 19 such crystals of trivalent lanthanides, eight of them elements, the bulk modulus was typically 4% from the measured one.", "The remaining notes are on the crystal's structure and ground state.", "Tb is calculated as trivalent, with its 4f electrons held in the core, so their moment and levels are left out. Its PAW file is pslibrary's, regenerated with an added f projector that was set by agreement with VASP.", "Tb's filled 4f level can really lie above the anions' bands, and narrow the gap greatly.", "The gap in r²SCAN is usually too narrow, unless a real 4f level lies inside it."], "caution": "The crystal's structure or ground state is in some doubt; see the notes after the results.", "structure": {"origin_choice": 2, "cell": {"a": 4.612, "c": 10.349}, "sites": [["Na", "4a", 0, 0.75, 0.125], ["Tb", "4b", 0, 0.25, 0.375], ["O", "8e", 0, 0.25, 0.1529]], "relaxed_in": "r²SCAN", "starting_structure": "a calculated one from the Materials Project"}, "values": {"bulk_modulus_GPa": 107, "shear_modulus_GPa": 62.1, "young_modulus_GPa": 156, "poisson_ratio": 0.26, "elastically_stable": true, "elastic_constants_GPa": {"C11": 244, "C12": 93.9, "C13": 67.8, "C33": 107, "C44": 63.2, "C66": 75.9}, "density_g_per_cm3": 6.46, "hydrostatic_bulk_modulus_GPa": 96.0, "bulk_modulus_bounds_GPa": [96.0, 117], "shear_modulus_bounds_GPa": [59.4, 64.8], "universal_anisotropy_index": 0.67, "bulk_over_shear_modulus": 1.72, "young_moduli_along_x_y_z_GPa": [188, 188, 79.8], "linear_compressibilities_along_x_y_z_per_TPa": [1.46, 1.46, 7.5], "longitudinal_sound_speed_km_per_s": 5.42, "transverse_sound_speed_km_per_s": 3.1, "mean_sound_speed_km_per_s": 3.45, "debye_temperature_K": 428, "minimum_lattice_thermal_conductivity_W_per_m_K": 1.1}, "ground_state": {"method": "r²SCAN", "program": "our DFT code", "energy_above_hull_meV_per_atom": 0, "magnetic_order_without_4f_moments": "none"}, "notes_on_the_results": {"notes": ["The remaining notes are on the crystal's structure and ground state.", "Only estimates put some other structures of this formula higher, so one may still be lower. They rest on stored DFT results in VASP's r²SCAN, shifted by a fit to the scale of our DFT code's r²SCAN. Only the shift depends on structures that a learned potential relaxed."]}, "run_times": {"this_property": ["Our DFT code, r²SCAN relaxation in a fixed cell for the elastic constants, 2 runs (8 atoms, 200 k-points, 5 steps): 11 to 12 s each on 16 vCPUs (AMD EPYC).", "Our DFT code, r²SCAN relaxation in a fixed cell for the elastic constants, 3 runs (8 atoms, 200 k-points): from 11 s (1 step) to 18 s (3 steps) on 4 vCPUs (AMD EPYC), summing to 43 s.", "Together these used 9.0 vCPU-minutes."]}}